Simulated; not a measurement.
{"formula": "Al7BN8", "space_group": "Cm", "property": "point defect", "of": {"defect": "Y on Al's site", "site": ["Al", "4b", 0.3422, 0.2446, 0.1726]}, "method": {"name": "HSE06 supercell at one k-point, with the atoms relaxed from where r²SCAN left them after a search in PBEsol, and corrected for its size", "program": "VASP 6.6.1, with our DFT code for the band gap and the permittivities, and pydefect 0.10.1 for the correction", "known_error": "This sort of defect wasn't checked systematically, but donors' levels deeper than 0.1 eV were 0.3 eV from measured ones on average, and anion vacancies' 0.5 eV; those tests had no relaxation in the hybrid. This method failed a later check on impurities of many sorts, though it would have passed without the cases in Ge. It missed 11 of 52 measured levels, and we allowed at most a fifth. With each missed one put at a band edge, it was off by 17% of the gap on average, and a guess of mid-gap by 24%. That leaves out 54 more, which it hadn't settled or hadn't been run for. Of the 33 in hosts other than Ge it missed 2, and was off by 9%, against that guess's 24%."}, "notes": ["The remaining notes are on the crystal's structure and ground state.", "The gap in r²SCAN is typically 20 to 30% too narrow, by our tests."], "caution": "Some of these results are doubtful; see the notes after them.", "values": {"stable_charges": null, "transition_levels": null}, "structure": {"cell": {"a": 9.765, "b": 6.091, "c": 7.182, "beta": 132.7}, "sites": [["Al", "2a", 0, 0, 0], ["Al", "2a", 0.0951, 0, 0.6771], ["Al", "2a", 0.5158, 0, 0.004], ["Al", "4b", 0.2637, 0.2519, 0.5113], ["Al", "4b", 0.3422, 0.2446, 0.1726], ["B", "2a", 0.5887, 0, 0.6741], ["N", "2a", 0.3235, 0, 0.0039], ["N", "2a", 0.4203, 0, 0.6709], ["N", "2a", 0.7938, 0, 0.9766], ["N", "2a", 0.9055, 0, 0.6749], ["N", "4b", 0.0727, 0.2707, 0.5221], ["N", "4b", 0.1504, 0.2458, 0.1743]], "relaxed_in": "r²SCAN", "starting_structure": "an ordered model of a disordered alloy, made by putting other elements into a structure from the Materials Project or the Crystallography Open Database and relaxing it with the learned potential PET-OMat"}, "ground_state": {"method": "r²SCAN", "program": "our DFT code", "energy_above_hull_meV_per_atom": 136, "magnetic_order": "none"}, "notes_on_the_results": {"notes": ["Charges from +4 to −2 were calculated, in a supercell of 96 atoms whose images lie 9.8 Å apart. There, at one mean-value k-point, away from Γ, VASP relaxed 115 defect structures with PBEsol, and then, with r²SCAN, the best at each charge that the defect held. A relaxation stops, often at its first step in the second functional, once it is predicted to gain under 4 meV more in the first or 8 meV in the second, and that gain is counted. One that runs out of steps may have up to 50 meV left. The size correction (after Kumagai and Oba) uses a static permittivity of 8.9 to 9.6 by axis. Each of three sites of Al had its own search through the charges. The numbers here are for the site Al5, on which the defect costs least in PBEsol at a charge of 0. Of the five sites that Al has, only three were calculated.", "The defect's levels aren't settled, since at a charge of +2 a run didn't finish or didn't settle. The study goes on without counting those runs of the defect, so none of the numbers below is settled.", "VASP then relaxed the perfect cell and eight of the defect's structures in HSE06, on the same lattice. The perfect cell's atoms moved by up to 0.01 Å, which gained 0.01 eV, and the defect's structures were given the same moves beforehand. The valence-band top is the perfect cell's highest level, moved by r²SCAN's step from its k-point to the true top. The gap of 5.06 eV is HSE06's by our DFT code on r²SCAN's structure, less the 0.03 eV by which relaxing narrowed it at the cell's k-point.", "As the Fermi level rises through the gap, the defect's charge goes from +3 to +2, then 0, then −1, then −2. (+3/+2) lies 0.50 eV above the valence-band top and 4.56 eV below the conduction-band bottom. (+2/0) lies 1.10 eV above the valence-band top and 3.96 eV below the conduction-band bottom. It takes more than one electron at once (negative U), and there the charge +1 lies 0.14 eV higher. (0/−1) lies 4.51 eV above the valence-band top and 0.55 eV below the conduction-band bottom. (−1/−2) lies 4.74 eV above the valence-band top and 0.32 eV below the conduction-band bottom.", "Counting from the valence-band top, the study from r²SCAN's energies, in HSE06's gap of 5.09 eV on r²SCAN's structure, has (+3/+2) at 0.64 eV; (+2/+1) at 1.07 eV; (+1/0) at 1.23 eV; (0/−1) at 4.60 eV; (−1/−2) at 4.90 eV.", "At a charge of 0, it has 4 N at 2.12 to 2.19 Å, where Al had 4 N at 1.85 to 1.93 Å. At a charge of −1, with one unpaired electron and 38% of the atoms' spin on one Y, it has 4 N at 2.15 to 2.21 Å, where Al had 4 N at 1.85 to 1.93 Å. At a charge of −2, it has 4 N at 2.19 to 2.23 Å, where Al had 4 N at 1.85 to 1.93 Å. At a charge of +2, it has 5 N at 2.14 to 2.52 Å, where Al had 4 N at 1.85 to 1.93 Å, and lies 0.3 Å off the site, and 2 N atoms have moved 1.1 to 1.3 Å off their sites, and two N have formed a bond of 1.57 Å. At a charge of +3, with one unpaired electron and 60% of the atoms' spin on one N, it has 5 N at 2.15 to 2.52 Å, where Al had 4 N at 1.85 to 1.93 Å, and lies 0.4 Å off the site, and one N atom has moved 1.5 Å off its site, and two N have formed a bond of 1.40 Å.", "The defect's own relaxation in HSE06 gained 0.05 eV at +4, 0.05 eV at +3, 0.02 eV at +2, 0.08 eV at +1, 0.02 eV at 0, 0.03 eV at −1 and 0.02 eV at −2.", "At a charge of +2 the defect can capture an electron from the conduction-band bottom, which frees 3.82 eV. Its luminescence isn't settled, since its levels aren't, so these numbers are only for information. The atoms then move, by 7.7 amu^½ Å in mass-weighted distance, and give 3.00 eV to phonons, so the emission peaks at 0.82 eV. Of that relaxation, 0.14 eV is the correction for the cell's size, mostly for the ions' polarisation beyond it. The motion and its forces are only those within the cell. By the forces that set off that motion, the phonons' mean energy is 37 meV, and so the Huang–Rhys factor is 81. That makes the band 0.78 eV wide at half its height in the cold, and 1.00 eV at 300 K. The two states' parabolas cross 0.06 eV up, which is the classical barrier to capture without light. Any error in HSE06's gap passes into these energies. This capture is at the level (+2/+1), 1.24 eV above the valence-band top and 3.82 eV below the conduction-band bottom. That isn't among the levels above, since the state at a charge of +1 misses being stable by 0.14 eV where it comes nearest. In that state, with one unpaired electron and 54% of the atoms' spin on one N, it has 4 N at 2.16 to 2.25 Å, where Al had 4 N at 1.85 to 1.93 Å, and lies 0.3 Å off the site, and one N atom has moved 0.9 Å towards the defect's site.", "At a charge of +2 at least one starting structure didn't settle, or rearranged the whole cell, and is left out.", "The levels on the other sites are only for information, and are from r²SCAN's energies, counted from HSE06's valence-band top. On Al4 it costs 0.03 eV less in mid-gap, and has (+1/0) at 0.95 eV; (0/−2) at 4.83 eV. On Al3 it costs 0.20 eV more in mid-gap, and has (+1/0) at 0.80 eV; (0/−2) at 4.96 eV.", "An electron that might trap itself beside it wasn't sought. This Y has its usual valence at a charge of 0, so at −2 the last electrons may be trapped on the host's atoms beside it. This Y has no valence electron left to give once the defect's charge is 0, so at +2 the further holes are on the host's atoms. Only the nearest neighbours are listed, so longer bonds may be left out. An element's sites are numbered in the order in which the structure lists them.", "No functional gave this defect settled charges or levels, so there are none to compare.", "Across a series of dopants on Al's site in this crystal, r²SCAN, HSE06 and DD-RSH-CAM agree on the trend of the levels that all three give as values. Among 6 dopants, 19 pairs of those levels have the same charges and lie at least 5% of the gap apart in some functional, and all three put 19 of these pairs in the same order. That leaves out any level that one of them doesn't settle, on which they may agree less. On whether a dopant can turn positive, negative, both or neither anywhere in the gap, they agree for 6 of the 6 whose stable charges all three give."]}, "run_times": {"this_property": ["Our DFT code, r²SCAN single point (16 atoms, 4×4×4 k-mesh): 10 s on 4 vCPUs (AMD EPYC).", "Our DFT code, HSE06 single point (16 atoms, 32 k-points): 18 s on 16 vCPUs (AMD EPYC).", "Our DFT code, r²SCAN single point with band energies (16 atoms, 108 k-points, bands at 4 k-points): 11 s on 4 vCPUs (AMD EPYC).", "Our DFT code, r²SCAN DFPT Γ-point phonons, permittivity and Born charges with their ground state (16 atoms, 4×4×4 k-mesh, further k-points of its own for the field's response): 24 s on 16 vCPUs (AMD EPYC).", "pydefect, finite-size charge corrections, 143 runs: 1 to 4 s each on 4 vCPUs, summing to 5.7 min.", "Its runs, timed or not, include those on the perfect crystal, and the semilocal search for the defect's structures."]}}